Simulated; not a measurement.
{"formula": "ScZr2Ru", "space_group": "Imm2", "property": "plasma frequency and Fermi velocity", "method": {"name": "r²SCAN", "program": "The DFT code and BoltzTraP2 26.3.1", "known_error": "In our tests on 28 metals, its plasma frequencies missed the measured ones by 13% in the median and were mostly too high, most of all in the magnets Fe and FeSn, at 1.7 and 2.6 times the measured."}, "notes": ["BoltzTraP2 interpolated the bands from 408 irreducible k-points. The sums over the Fermi surface are at 300 K, without spin–orbit coupling. The plasma frequency is Drude's, unscreened. All electrons are taken to have one mean free path λ, which isn't calculated. Correlations that make electrons heavier are left out."], "structure": {"cell": {"a": 3.324, "b": 4.861, "c": 9.993}, "sites": [["Sc", "2a", 0, 0, 0], ["Zr", "2a", 0, 0, 0.4261], ["Zr", "2b", 0, 0.5, 0.2118], ["Ru", "2b", 0, 0.5, 0.7154]], "relaxed_in": "r²SCAN", "starting_structure": "a calculated one from the Alexandria database"}, "values": {"plasma_frequency_eV": 3.6, "rms_fermi_velocity_1e5_m_per_s": 4.07, "resistivity_times_mean_free_path_1e-16_ohm_m2": 16.8, "lowest_plasma_frequency_eV": 3.44, "highest_plasma_frequency_eV": 3.82, "resistivity_times_mean_free_path_along_best_axis_1e-16_ohm_m2": 14.6, "resistivity_times_mean_free_path_along_worst_axis_1e-16_ohm_m2": 19.1}, "ground_state": {"method": "r²SCAN", "program": "dft", "energy_above_hull_meV_per_atom": 37, "magnetic_order": "none"}, "notes_on_the_results": {"notes": ["The plasma frequency is 3.82 eV along b, 3.54 along a and 3.44 along c, with a root mean square of 3.60. On their own k-mesh, these sums have 0.61 states per eV and atom at the Fermi level.", "The resistivity times λ is 14.6 × 10⁻¹⁶ Ω m² along b, 17.2 along a and 19.1 along c, with a harmonic mean of 16.8."]}, "run_times": {"this_property": ["r²SCAN single point with band energies, 3 runs (4 atoms, 540 k-points): from 13 s (bands at 159 k-points) to 18 s (bands at 320 k-points) on 4 vCPUs (AMD EPYC), summing to 44 s.", "BoltzTraP2, band interpolation and Boltzmann transport, 2 runs (4 atoms, 4 bands): 4 s (159 irreducible k-points) and 5 s (408 irreducible k-points) on 4 vCPUs (AMD EPYC).", "Together these used 3.5 vCPU-minutes."]}}